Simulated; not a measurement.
{"formula": "C5H12ClNO2", "space_group": "P2_1", "property": "effective masses", "method": {"name": "r²SCAN+rVV10 without spin–orbit coupling or phonons, as the bare bands' conductivity masses, averaged over each edge's carriers at 300 K", "program": "The DFT code and BoltzTraP2 26.3.1"}, "notes": ["A carrier's mass is the harmonic mean over directions.", "The distance to the next band is the least at one k-point, among the states within 0.1 eV of the edge.", "Values are capped at 50 mₑ. A heavier mass is only rough, and the interpolation's noise can make it far too light.", "Coordinates of k are in the reciprocal axes of the conventional cell.", "The remaining notes are on the crystal's structure and ground state.", "In a crystal of molecules, the gap in r²SCAN+rVV10 was typically 35 to 45% narrower than by G₀W₀ in our tests."], "values": {"electron_mass_mₑ": 6.0, "electron_masses_by_direction_mₑ": {"at 2° from a": 2.5, "along b": 18, "at 2° from the normal to the ab plane": 30}, "electron_density_of_states_mass_mₑ": 10, "effective_density_of_conduction_states_at_300_K_per_cm3": 8.4e+20, "conduction_bottom_at": "zone-boundary point k = (0.5, 0, 0)", "distance_to_the_next_conduction_band_eV": 0.0, "hole_mass_mₑ": 8.9, "hole_masses_by_direction_mₑ": {"along b": 3.5, "at 9° from the normal to the bc plane": 24, "at 9° from c": "over 50"}, "hole_density_of_states_mass_mₑ": 14, "effective_density_of_valence_states_at_300_K_per_cm3": 1.3e+21, "valence_top_at": "zone-boundary point k = (0, 0, 0.5)", "distance_to_the_next_valence_band_eV": 0.0}, "structure": {"cell": {"a": 5.396, "b": 7.031, "c": 9.708, "beta": 92.97}, "sites": [["C", "2a", 0.0794, 0, 0.3307], ["C", "2a", 0.0912, 0.7466, 0.083], ["C", "2a", 0.2912, 0.8636, 0.3109], ["C", "2a", 0.3291, 0.8158, 0.1586], ["C", "2a", 0.4425, 0.9828, 0.084], ["H", "2a", -0.0167, 0.1176, 0.8719], ["H", "2a", 0.0152, 0.7586, 0.6971], ["H", "2a", 0.0534, 0.3556, 0.9171], ["H", "2a", 0.0649, 0.6327, 0.3663], ["H", "2a", 0.1269, 0.7166, -0.0244], ["H", "2a", 0.2469, 0.7218, 0.4942], ["H", "2a", 0.3088, 0.0973, 0.0654], ["H", "2a", 0.3742, 0.5871, 0.3742], ["H", "2a", 0.4628, 0.9245, 0.356], ["H", "2a", 0.5033, 0.9346, -0.0158], ["H", "2a", 0.3991, 0.5415, 0.8558], ["H", "2a", 0.4657, 0.7004, 0.1626], ["O", "2a", 0.1318, 0.1739, 0.2908], ["O", "2a", 0.1169, 0.451, 0.624], ["N", "2a", 0.2394, 0.6885, 0.3905], ["Cl", "2a", 0.2803, 0.9441, 0.6648]], "relaxed_in": "r²SCAN+rVV10", "starting_structure": "a measured one from the Crystallography Open Database"}, "ground_state": {"method": "r²SCAN+rVV10", "program": "dft", "energy_above_hull_meV_per_atom": 97, "magnetic_order": "none"}, "notes_on_the_results": {"notes": ["The valence band comes within 0.02 eV of its top at the zone-boundary point k = (0.5, 0, 0) too.", "Holes, whose edge lies at the zone-boundary point k = (0, 0, 0.5): 3.55 mₑ along b, 24.2 at 9° from the normal to the bc plane and 81 at 9° from c, with a harmonic mean of 8.94. Their band comes within 0.02 eV of that edge at the zone-boundary point k = (0.5, 0, 0), where the gap counts as direct. Their density-of-states mass, with all bands and valleys, is 13.6 mₑ. At the edge's own wavevector, the next band lies 0.05 eV lower. Among the states within 0.1 eV of the edge, that vertical distance falls to zero.", "The remaining notes are on the crystal's structure and ground state.", "Its volume ends 8% smaller and its cell's c ends 7% shorter than in the measured structure from which it began. The calculation leaves out thermal and zero-point expansion."], "on_the_method": {"known_error": "We have no test on crystals of molecules or on bands as narrow as its electrons' and holes', whose masses depend strongly on the functional, and whose real carriers often hop as small polarons."}}, "run_times": {"this_property": ["r²SCAN+rVV10 single point with band energies, 6 runs (42 atoms, 30 k-points): from 13 s (bands at 2 k-points) to 49 s (bands at 320 k-points) on 16 vCPUs, summing to 2.4 min.", "BoltzTraP2, band interpolation and Boltzmann transport (42 atoms, 8 bands, 477 irreducible k-points): 5 s on 4 vCPUs (AMD EPYC).", "Together these used 39 vCPU-minutes."]}}